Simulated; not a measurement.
{"formula": "SnBSe3", "space_group": "P1", "property": "lattice thermal conductivity", "of": {"temperature_K": 300}, "method": {"name": "the phonons' Boltzmann equation with three-phonon, four-phonon and isotope scattering, and wave-like tunnelling between branches, on forces from r²SCAN+rVV10", "program": "The DFT code, phono3py 4.13 and FourPhonon 1.3, with our own scripts for the force constants", "known_error": "In our test of r²SCAN near 300 K on 44 crystals that are bonded in three dimensions, it lay typically 13% above single crystals' measured values and 50% above polycrystals', and one in ten was off by a factor of 2."}, "notes": ["The crystal is taken as perfectly ordered, and any mixing of its elements on one kind of site, as in a solid solution, would usually lower the conductivity, and greatly if their masses differ widely.", "The conductivity is a mean over directions, for the perfect lattice as it is at 0 K, whether or not that survives to this temperature.", "The force constants were fitted to the forces in 296 randomly displaced supercells, with Born charges found by perturbation theory with r²SCAN.", "The strongest bonds set the cubic forces' share, which says little of a loosely held atom.", "The carriers' medians are weighted by the heat that each mode carries, and that of the free path needn't be the product of the other two. These medians follow whichever modes still carry the heat, so more scattering can raise them.", "The carriers' speed along a direction is only its part that way, and the figures that name no direction are of the mean.", "Branches are counted from the lowest at each wavevector.", "The phonons' mesh has 891 wavevectors, and a listed mode's share of the heat is that of all its equivalent wavevectors together. The modes nearest Γ also stand for the longer waves that the mesh misses, so their shares, and those of the lowest frequencies, depend on the mesh.", "Tunnelling between branches is in the conductivity, and is left out of the shares of the heat and of the medians.", "An element's sites are numbered in the order in which the structure lists them.", "Wavevectors q are in the reciprocal axes of the conventional cell.", "The values leave out spin–orbit coupling."], "caution": "The crystal's structure or ground state is in some doubt; see the notes after the results.", "structure": {"cell": {"a": 6.45, "b": 6.725, "c": 6.816, "alpha": 97.11, "beta": 115.79, "gamma": 105.38}, "sites": [["Sn", "1a", 0, 0, 0], ["Sn", "1a", 0.4693, 0.5742, 0.3275], ["B", "1a", 0.3356, 0.3229, 0.8059], ["B", "1a", 0.8563, 0.3913, 0.7719], ["Se", "1a", 0.0042, 0.6631, 0.6865], ["Se", "1a", 0.4182, 0.654, 0.8976], ["Se", "1a", 0.4679, 0.2164, 0.0933], ["Se", "1a", 0.4722, 0.2446, 0.5972], ["Se", "1a", 0.9563, 0.1648, 0.6336], ["Se", "1a", 0.9803, 0.4548, 0.1128]], "relaxed_in": "r²SCAN+rVV10", "starting_structure": "a calculated one from the Alexandria database"}, "values": {"conductivity_W_per_m_K": 1.1, "conductivity_by_axis_W_per_m_K": {"a": 1.6, "b": 0.91, "c": 1.0}, "principal_conductivities_W_per_m_K": [0.77, 0.95, 1.6], "isotopically_pure_conductivity_W_per_m_K": 1.1, "conductivity_in_100_nm_grains_W_per_m_K": 0.78, "conductivity_by_axis_within_one_100_nm_grain_W_per_m_K": {"a": 1.1, "b": 0.67, "c": 0.71}, "frequency_below_which_heat_is_carried_in_100_nm_grains_cm-1": {"50%": 30, "90%": 141}, "percent_of_heat_by_the_lowest_three_branches_in_100_nm_grains": 81, "lattice_thermal_diffusivity_mm2_per_s": 0.75, "isochoric_heat_capacity_MJ_per_m3_K": 1.47, "heat_carriers": {"median_free_path_nm": 36, "median_speed_km_per_s": 1.9, "median_lifetime_ps": 18, "percent_of_heat_capacity_that_carries_half_the_heat": 0.43}, "heat_carriers_along_the_best_direction": {"median_speed_km_per_s": 1.5, "median_lifetime_ps": 19, "percent_of_heat_capacity_that_carries_half_the_heat": 0.21}, "heat_carriers_along_the_worst_direction": {"median_speed_km_per_s": 1.1, "median_lifetime_ps": 18, "percent_of_heat_capacity_that_carries_half_the_heat": 0.29}, "frequency_below_which_heat_is_carried_cm-1": {"50%": 23, "90%": 82}, "percent_of_heat_by_frequency_cm-1": {"0 to 20": 32, "20 to 40": 46, "40 to 60": 9, "60 to 80": 2, "80 to 100": 1, "100 to 120": 1, "120 to 140": 1, "140 to 160": 1, "160 to 180": 2, "over 180": 4}, "percent_of_heat_by_branch": {"1": 23, "2": 31, "3": 33, "4": 1, "5": 1, "6": 1, "7 to 30": 10}, "modes_that_carry_the_most_heat": [{"branch": 3, "at": "q = (1/11, 0, −1/9)", "equivalent_wavevectors": 2, "frequency_cm-1": 23, "speed_km_per_s": 3.8, "lifetime_ps": 54, "percent_of_heat": 5.3}, {"branch": 2, "at": "q = (0, 1/9, 0)", "equivalent_wavevectors": 2, "frequency_cm-1": 10, "speed_km_per_s": 2.5, "lifetime_ps": 71, "percent_of_heat": 3.1}, {"branch": 3, "at": "q = (1/11, −1/9, 0)", "equivalent_wavevectors": 2, "frequency_cm-1": 21, "speed_km_per_s": 3.1, "lifetime_ps": 32, "percent_of_heat": 2.1}, {"branch": 3, "at": "q = (0, 1/9, 0)", "equivalent_wavevectors": 2, "frequency_cm-1": 17, "speed_km_per_s": 2.9, "lifetime_ps": 36, "percent_of_heat": 2.0}, {"branch": 3, "at": "q = (1/11, 1/9, −1/9)", "equivalent_wavevectors": 2, "frequency_cm-1": 27, "speed_km_per_s": 3.8, "lifetime_ps": 24, "percent_of_heat": 1.9}, {"branch": 3, "at": "q = (1/11, 0, 0)", "equivalent_wavevectors": 2, "frequency_cm-1": 23, "speed_km_per_s": 4.0, "lifetime_ps": 19, "percent_of_heat": 1.9}, {"branch": 2, "at": "q = (1/11, 0, −1/9)", "equivalent_wavevectors": 2, "frequency_cm-1": 13, "speed_km_per_s": 2.1, "lifetime_ps": 60, "percent_of_heat": 1.9}, {"branch": 3, "at": "q = (−1/11, 1/9, 1/9)", "equivalent_wavevectors": 2, "frequency_cm-1": 22, "speed_km_per_s": 2.8, "lifetime_ps": 34, "percent_of_heat": 1.5}], "heat_capacity_weighted_anharmonic_linewidth_percent_of_frequency": 2.8, "cubic_forces_at_classical_thermal_displacements_percent_of_harmonic": 17, "four_phonon_percent_of_heat_carrying_phonons_scattering": 9, "tunnelling_percent_of_conductivity": 9}, "ground_state": {"method": "r²SCAN+rVV10", "program": "dft", "energy_above_hull_meV_per_atom": 121, "magnetic_order": "none"}, "notes_on_the_results": {"notes": ["The direction of the lowest principal value lies 34° from the normal to a and b.", "The conductivity would be 10% higher without four-phonon scattering, and 1% higher in the relaxation-time approximation.", "Our own correction for the longest sound waves, which phono3py's mesh samples poorly, gives 16% of the conductivity.", "The grains' walls are taken to scatter every phonon. The conductivity in grains includes 0.10 W/(m K) of tunnelling, which was calculated again with the walls' scattering added to the modes' widths. The values by axis within one grain include tunnelling.", "Tunnelling isn't calculated again for the mean values without four-phonon scattering and with one isotope of each element, but is held at 0.10 W/(m K).", "By the fitted force constants, the lowest optical mode at Γ is 49 cm⁻¹, with 74% of its kinetic energy on Sn (45% on Sn1 and 28% on Sn2) and 26% on Se; and the lowest mode of the waves that double the cell, at q = (1/2, 0, 1/2), is 20 cm⁻¹, moving the atoms mostly along b, with 57% of its kinetic energy on Se (17% on Se6 and 11% on Se3) and 41% on Sn (22% on Sn1 and 20% on Sn2). Under 40 cm⁻¹ the fit can be off by tens of cm⁻¹, and can hide a weak instability. A mode can be low because its atoms are heavy, so these shares needn't show which atom is held most loosely.", "A separate calculation of its harmonic spectrum, by frozen waves, found no imaginary mode at its own wavevectors.", "The remaining notes are on the crystal's structure and ground state.", "At its size, the gap in r²SCAN+rVV10 is typically 20 to 40% too narrow, by our tests, and can be under half the real one."]}, "run_times": {"this_property": ["Drawing of randomly displaced supercells: 2 s on 4 vCPUs (Intel Xeon).", "r²SCAN+rVV10 single point, 296 runs: from 7 s (30 atoms, 9 k-points) to 48 s (50 atoms, 12 k-points) on 16 vCPUs, summing to 89 min.", "r²SCAN+rVV10 single point, 4 runs (30 atoms, 2×2×2 k-mesh): 29 to 37 s each on 4 vCPUs (Intel Xeon), summing to 2.2 min.", "r²SCAN DFPT permittivity and Born charges with their ground state (10 atoms, 100 k-points, further k-points of its own for the field's response): 2.0 min on 16 vCPUs (Intel Xeon).", "phono3py and FourPhonon, phonon Boltzmann transport with three-phonon scattering and randomly sampled four-phonon processes, after a fit of force constants to given forces (10 atoms, 891 three-phonon q-points): 14 min on 16 vCPUs (Intel Xeon).", "Together these used 28 vCPU-hours."]}}